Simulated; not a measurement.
{"formula": "EuNiIn4", "space_group": "Cmcm", "property": "orbital make-up of the electronic states", "method": {"name": "r²SCAN, with Löwdin's projections of the states", "program": "our DFT code", "known_error": "In our tests on 61 crystals, our DFT code and VASP agreed within 0.05 eV on a centre and 1 point on a share nine times in ten, but another choice of orbitals often changes a share by 10 to 60% of itself, and typically moves a centre by 0.1 eV, or by 0.3 for an early metal's d and 0.7 for a metal's p."}, "notes": ["Our DFT code projects the states on free atoms' orbitals, made orthogonal by Löwdin's method, and our own script averages over energy, so counts and shares are approximate.", "A shell's centre is the mean energy of the middle 80% of its filled states, over all its element's atoms, and its marks are the means around their 10% and 90% points. Its count includes its share of the bonds, so a formally empty shell has one too.", "Energies are from the Fermi level, and states are counted down to −12 eV, or −17 for Eu 5d, In 5s and In 5p. A shell may have gaps between its marks, so its centre is a mean and needn't be a level. Weight in a distant band can pull a mark far out, and the centre too.", "Densities of states are of both spins, and are converged to about 5%, except beside narrow peaks and in dips. Those at the Fermi level are averaged over about 0.1 eV, so beside a steep edge they take in its tail.", "The rest of the states lies in shells that aren't named, such as most elements' outer s, or in no orbital, as between the atoms. Most metals' empty p shells aren't projected on, so their neighbours' counts and shares take in part of that weight.", "The d shell of Eu is wide enough to take in part of the neighbours' states, so its weight in the filled states and at the Fermi level can be too high.", "These states are calculated without spin–orbit coupling, which would split Eu 4f and In 5p.", "The remaining notes are on the crystal's structure and ground state.", "r²SCAN puts Eu's filled 4f levels too high, which narrows the gap of a compound of divalent Eu or closes it, and its volume can be 5% too small.", "r²SCAN can choose the wrong magnetic order in a metal."], "values": {"filled_shells": {"Eu 5d": {"electrons_per_atom": 1.9, "centre_eV": -2.68, "lower_mark_eV": -6.9, "upper_mark_eV": -0.5}, "Eu 4f": {"electrons_per_atom": 6.8, "centre_eV": -0.45, "lower_mark_eV": -0.6, "upper_mark_eV": -0.3}, "Ni 3d": {"electrons_per_atom": 8.9, "centre_eV": -1.77, "lower_mark_eV": -2.7, "upper_mark_eV": -1.0}, "In 5s": {"electrons_per_atom": 1.1, "centre_eV": -5.59, "lower_mark_eV": -8.6, "upper_mark_eV": -2.2}, "In 5p": {"electrons_per_atom": 2.0, "centre_eV": -3.07, "lower_mark_eV": -7.3, "upper_mark_eV": -0.7}}, "states_at_the_fermi_level_per_eV_per_atom": 0.39, "mean_states_per_eV_per_atom_in_ranges_from_the_fermi_level": {"−1.5 to 0 eV": 1.4, "−0.3 to 0 eV": 0.48, "0 to 0.3 eV": 0.37, "0 to 1.5 eV": 0.38}, "shares_at_the_fermi_level_percent": {"In 5p": 38, "Eu 4f": 19, "Eu 5d": 15, "Ni 3d": 15, "In 5s": 10, "the rest": 4}, "states_at_the_fermi_level_per_eV_per_atom_of_its_element": {"Eu 5d": 0.34, "Eu 4f": 0.45, "Ni 3d": 0.34, "In 5s": 0.058, "In 5p": 0.22}}, "structure": {"cell": {"a": 4.48, "b": 16.996, "c": 7.152}, "sites": [["Eu", "4c", 0, 0.3802, 0.25], ["Ni", "4c", 0, 0.7238, 0.25], ["In", "4a", 0, 0, 0], ["In", "4c", 0, 0.5748, 0.25], ["In", "8f", 0, 0.1893, 0.0466]], "relaxed_in": "r²SCAN", "starting_structure": "a calculated one from the Materials Project"}, "ground_state": {"method": "r²SCAN", "program": "our DFT code", "energy_above_hull_meV_per_atom": 0, "magnetic_order": "antiferromagnetic"}, "notes_on_the_results": {"notes": ["Within 1.5 eV of the Fermi level the density of states, per eV and atom and averaged over about 0.1 eV, is highest (4.79) at −0.45 eV. It stays above half of that from −0.58 to −0.33 eV. Within 1.5 eV of the Fermi level it is lowest (0.34) at +0.45 eV."]}, "run_times": {"this_property": ["Our DFT code, r²SCAN single point with density of states (24 atoms, 5×5×5 k-mesh, 648-point k-mesh for the density of states, spin-polarised): 7.4 min on 16 vCPUs (AMD EPYC)."]}}